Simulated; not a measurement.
{"formula": "YAgTe2", "space_group": "Amm2", "property": "relaxed structure and formation energy", "method": {"name": "r²SCAN+rVV10", "program": "dft"}, "notes": ["A learned potential took the relaxation's first steps, and DFT finished it. No distortion of lower symmetry was looked for, except any that an order of spins or orbitals brings, so the crystal may be unstable against one.", "The values with spin–orbit coupling rest on a further run, with no atom moved. All the others leave it out.", "The hull is built from a list of measured and predicted phases of these elements, in the same method. Most of those were relaxed by a learned potential and then loosely by DFT, which in a few left the potential's cell as it was.", "In our tests the cohesive energies of 22 transition metals missed by 0.4 eV per atom on average, and a compound carries its elements' errors in proportion.", "The states at the Fermi level are averaged over about 0.1 eV.", "A label such as Te1 counts that element's sites, in the structure's order.", "The formation energy is relative to fcc Ag, hcp Y (ferromagnetic in r²SCAN+rVV10, unlike the real metal; the moments lower that metal by about 40 meV per Y atom) and trigonal Te."], "values": {"formation_energy_eV_per_atom": -1.012, "energy_above_hull_meV_per_atom": 72, "cohesive_energy_eV_per_atom": 4.14, "band_gap_eV": 0.0, "states_at_fermi_level_per_eV_per_atom": 0.18, "unenhanced_sommerfeld_coefficient_mJ_per_K2_per_mol_of_atoms": 0.41, "density_g_per_cm3": 6.71, "volume_Å3_per_atom": 27.96, "magnetic_order": "none", "formation_energy_with_spin_orbit_eV_per_atom": -1.005, "band_gap_with_spin_orbit_eV": 0.0, "states_at_fermi_level_with_spin_orbit_per_eV_per_atom": 0.18, "dimensions_of_bonding": 3, "is_polar": true, "nearest_neighbours_Å": {"Ag–Te": 2.86, "Y–Te": 3.08}, "neighbours": {"Ag": "5 Te (1 at 2.86 and 4 at 2.92 Å) and 2 Y at 3.39 Å [AgTe₅ square pyramid]", "Y": "6 Te (2 at 3.08 and 4 at 3.11 Å) and 2 Ag at 3.39 Å [YTe₆ trigonal prism]", "Te1": "1 Ag at 2.86 Å and 4 Y at 3.11 Å", "Te2": "4 Ag at 2.92 Å and 2 Y at 3.08 Å"}, "lowest_mixture_of_other_formulas": [{"formula": "Y2Te3", "space_group": "Fddd", "share_of_atoms": 0.625, "formation_energy_eV_per_atom": -1.685, "structure_is_from": "the Materials Project"}, {"formula": "Ag2Te", "space_group": "P2_1/c", "share_of_atoms": 0.375, "formation_energy_eV_per_atom": -0.081, "structure_is_from": "the Materials Project"}], "energy_above_that_mixture_meV_per_atom": 72}, "measured": ["Measured on AgYTe2 (trigonal, CuScS2 type, P3m1): density 6.6 g/cm³ (X-ray)."], "structure": {"cell": {"a": 4.174, "b": 4.015, "c": 13.348}, "sites": [["Ag", "2a", 0, 0, 0], ["Y", "2b", 0.5, 0, 0.2004], ["Te", "2a", 0, 0, 0.7858], ["Te", "2b", 0.5, 0, 0.5255]], "relaxed_in": "r²SCAN+rVV10", "before_relaxation": {"source": "a calculated one from the Alexandria database", "space_group": "Amm2", "cell": {"a": 4.199, "b": 4.042, "c": 13.54}, "sites": [["Ag", "2a", 0, 0, 0], ["Y", "2b", 0.5, 0, 0.2004], ["Te", "2a", 0, 0, 0.7858], ["Te", "2b", 0.5, 0, 0.5263]]}}, "notes_on_the_results": {"notes": ["Through its 5 Te, Ag shares edges with 4 Ag and 2 Y, and corners with 4 Ag (Ag–Te–Ag 167°) and 8 Y. Through its 6 Te, Y shares faces with 2 Y, edges with 2 Ag and 2 Y, and corners with 8 Ag and 4 Y (Y–Te–Y 137°).", "Another structure of this formula, one from the Materials Project in space group P-42_1m, lies 70 meV per atom below the crystal. That structure has a formation energy of −1.082 eV per atom and 29.3 Å³ per atom, and is listed with 8 atoms in its primitive cell. On its own mesh of k-points, that structure's gap is 1.1 eV in r²SCAN+rVV10. The Materials Project or the COD lists a sample in that space group.", "No lower state came from starting with parallel spins.", "Its electrons could fill whole bands, but these overlap the next by at least 1.34 eV."], "on_the_method": {"known_error": "On compounds with a large volume per atom in our tests, it missed measured formation enthalpies by 0.06 eV per atom and volumes by 1.7% on average. Its competing phases and elements may have used any of our builds. Put on one zero, their energies agreed within 0.13 meV per atom in nine of ten, but about one magnetic run in fifty ended in another state."}}, "run_times": {"relaxation_and_ground_state": ["The learned potential PET-MAD, first guess at the structure, which DFT may not use (4 atoms): 9 s on 4 vCPUs (AMD EPYC).", "r²SCAN+rVV10 single point, 4 runs (4 atoms): from 5 s (72 k-points, spin-polarised) to 12 s (270 k-points, spin-polarised, light settings) on 4 vCPUs (AMD EPYC), summing to 35 s.", "r²SCAN+rVV10 relaxation (4 atoms, 336 k-points, 6 steps): 21 s on 4 vCPUs (AMD EPYC).", "r²SCAN+rVV10 relaxation (4 atoms, 1,944 k-points, 5 steps): 22 s on 16 vCPUs (AMD EPYC).", "r²SCAN+rVV10 single point with band energies (4 atoms, 400 k-points, bands at 316 k-points): 10 s on 16 vCPUs (AMD EPYC).", "r²SCAN+rVV10 single point with density of states (4 atoms, 1,500 k-points): 13 s on 16 vCPUs (AMD EPYC).", "r²SCAN+rVV10+SOC single point with density of states (4 atoms, 1,500 k-points): 38 s on 16 vCPUs (AMD EPYC).", "Together these used 26 vCPU-minutes."]}}